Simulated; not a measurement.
{"formula": "Hg", "space_group": "Im-3m", "property": "plasma frequency and Fermi velocity", "method": {"name": "r²SCAN", "program": "The DFT code and BoltzTraP2 26.3.1", "known_error": "In our tests on 28 metals, its plasma frequencies missed the measured ones by 13% in the median and were mostly too high, most of all in the magnets Fe and FeSn, at 1.7 and 2.6 times the measured."}, "notes": ["BoltzTraP2 interpolated the bands from 256 irreducible k-points. The sums over the Fermi surface are at 300 K, without spin–orbit coupling. The plasma frequency is Drude's, unscreened. All electrons are taken to have one mean free path λ, which isn't calculated. Correlations that make electrons heavier are left out."], "structure": {"cell": {"a": 3.78}, "sites": [["Hg", "2a", 0, 0, 0]], "relaxed_in": "r²SCAN", "starting_structure": "a calculated one from the Materials Project"}, "values": {"plasma_frequency_eV": 4.96, "rms_fermi_velocity_1e5_m_per_s": 11.7, "resistivity_times_mean_free_path_1e-16_ohm_m2": 24.3}, "ground_state": {"method": "r²SCAN", "program": "dft", "energy_above_hull_meV_per_atom": 0, "magnetic_order": "none"}, "notes_on_the_results": {"notes": ["On their own k-mesh, these sums have 0.19 states per eV and atom at the Fermi level.", "The remaining notes are on the crystal's structure and ground state.", "The crystal's relaxation began in space group I-42d with 4 atoms in the primitive cell, and ended within 0.03 Å of the higher symmetry of space group Im-3m."]}, "run_times": {"this_property": ["r²SCAN single point with band energies, 3 runs (1 atom, 12×12×12 k-mesh): from 5 s (bands at 320 k-points) to 6 s (bands at 256 k-points) on 4 vCPUs (AMD EPYC), summing to 17 s.", "BoltzTraP2, band interpolation and Boltzmann transport, 2 runs (1 atom, 2 bands): 5 s (104 irreducible k-points) and 5 s (256 irreducible k-points) on 4 vCPUs (Intel Xeon).", "Together these used 1.8 vCPU-minutes."]}}